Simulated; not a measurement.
{"formula": "MnPd14Au", "space_group": "P4/mmm", "property": "plasma frequency and Fermi velocity", "method": {"name": "r²SCAN", "program": "The DFT code and BoltzTraP2 26.3.1", "known_error": "In our tests on 28 metals, its plasma frequencies missed the measured ones by 13% in the median and were mostly too high, most of all in the magnets Fe and FeSn, at 1.7 and 2.6 times the measured."}, "notes": ["BoltzTraP2 interpolated the bands from 10115 irreducible k-points. The sums over the Fermi surface are at 300 K, without spin–orbit coupling. The plasma frequency is Drude's, unscreened. All electrons are taken to have one mean free path λ, which isn't calculated. Correlations that make electrons heavier are left out.", "These are the figures of the magnetic order that is given, and can change much with that order.", "The remaining notes are on the crystal's structure and ground state.", "r²SCAN can give a metal moments that are too large, or that the real one lacks, and can choose the wrong order."], "structure": {"cell": {"a": 5.541, "c": 7.868}, "sites": [["Mn", "1a", 0, 0, 0], ["Pd", "1b", 0, 0, 0.5], ["Pd", "1d", 0.5, 0.5, 0.5], ["Pd", "2e", 0, 0.5, 0.5], ["Pd", "2f", 0, 0.5, 0], ["Pd", "8r", 0.2475, 0.2475, 0.2497], ["Au", "1c", 0.5, 0.5, 0]], "relaxed_in": "r²SCAN", "starting_structure": "a calculated one from the Alexandria database"}, "values": {"plasma_frequency_eV": 4.77, "rms_fermi_velocity_1e5_m_per_s": 3.47, "resistivity_times_mean_free_path_1e-16_ohm_m2": 9.92, "lowest_plasma_frequency_eV": 4.28, "highest_plasma_frequency_eV": 4.99, "resistivity_times_mean_free_path_along_best_axis_1e-16_ohm_m2": 9.23, "resistivity_times_mean_free_path_along_worst_axis_1e-16_ohm_m2": 11.6, "spin_polarisation_of_current_percent": 12}, "ground_state": {"method": "r²SCAN", "program": "dft", "energy_above_hull_meV_per_atom": 4, "magnetic_order": "ferromagnetic"}, "notes_on_the_results": {"notes": ["The plasma frequency is 4.99 eV in the ab plane and 4.28 along c, with a root mean square of 4.77.", "The resistivity times λ is 9.23 × 10⁻¹⁶ Ω m² in the ab plane and 11.6 along c, with a harmonic mean of 9.92.", "The mean plasma frequency is 3.57 eV for the majority spin and 3.16 eV for the minority spin, which add in squares. In these sums the two spins have 0.22 and 0.87 states per eV and atom, with root-mean-square velocities of 5.73 and 2.58 × 10⁵ m/s. With one relaxation time, the current's spin polarisation is 12%, in favour of the majority spin."]}, "run_times": {"this_property": ["r²SCAN single point with band energies, 80 runs (16 atoms, 864 k-points, spin-polarised): from 45 s (bands at 247 k-points) to 4.5 min (bands at 160 k-points) on 16 vCPUs, summing to 2.8 h.", "BoltzTraP2, band interpolation and Boltzmann transport, 5 runs (16 atoms, 45 bands): from 12 s (40 irreducible k-points) to 44 s (1,404 irreducible k-points) on 4 vCPUs (AMD EPYC), summing to 2.2 min.", "BoltzTraP2, band interpolation and Boltzmann transport, 2 runs (16 atoms, 45 bands): 2.6 min (3,672 irreducible k-points) and 11 min (10,115 irreducible k-points) on 32 vCPUs (AMD EPYC).", "Together these used 52 vCPU-hours."]}}